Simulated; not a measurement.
{"formula": "MgSe", "space_group": "R3m", "property": "electronic permittivity and Born charges", "method": {"name": "HSE06 perturbation theory, with the ions held, on the structure from r²SCAN+rVV10", "program": "dft", "known_error": "In our tests of HSE06 on 19 crystals without moments, the electronic permittivity was typically 2% from the measured one, and at worst 35% too low."}, "notes": ["Those differ slightly, which adds to the error of any difference between the runs, and can by itself fail a check.", "The indices and the reflectance, at normal incidence, hold well below the gap and above the vibrations, and the polarisability is by Clausius and Mossotti's relation. A single permittivity is a mean over directions, and the single index and the reflectance follow from the mean electronic permittivity. The principal indices are listed lowest first, and the birefringence is their spread.", "Tensors have x along a and y in the plane of a and b, and a Born tensor is that of the atom at its site's listed position, with a row for each direction of the field. An element's sites are numbered in the structure's order.", "The structure's stability wasn't tested in HSE06.", "The remaining notes are on the crystal's structure and ground state.", "The gap in r²SCAN+rVV10 is typically 20 to 30% too narrow, by our tests."], "values": {"electronic_permittivity": 4.26, "refractive_index": 2.06, "principal_refractive_indices": [2.058, 2.058, 2.072], "birefringence": 0.014, "reflectance_below_the_gap": 0.12, "electronic_polarisability_Å3_per_formula_unit": 6.47, "electronic_permittivity_tensor": [[4.24, 0, 0], [0, 4.24, 0], [0, 0, 4.29]], "born_charges_e": [{"site": "Mg1", "mean": 1.9, "tensor": [[1.9, 0, 0], [0, 1.9, 0], [0, 0, 1.89]]}, {"site": "Mg2", "mean": 1.91, "tensor": [[1.88, 0, 0], [0, 1.88, 0], [0, 0, 1.98]]}, {"site": "Mg3", "mean": 1.9, "tensor": [[1.88, 0, 0], [0, 1.88, 0], [0, 0, 1.95]]}, {"site": "Se1", "mean": -1.91, "tensor": [[-1.88, 0, 0], [0, -1.88, 0], [0, 0, -1.95]]}, {"site": "Se2", "mean": -1.91, "tensor": [[-1.89, 0, 0], [0, -1.89, 0], [0, 0, -1.94]]}, {"site": "Se3", "mean": -1.9, "tensor": [[-1.89, 0, 0], [0, -1.89, 0], [0, 0, -1.92]]}]}, "measured": ["Measured on MgSe (rock-salt, Fm-3m): electronic permittivity 5.95.", "Measured on MgSe (rock salt, Fm-3m): electronic permittivity 5.9.", "Measured on MgSe (phase not stated): refractive index 2.44 (at 589 nm).", "Measured on MgSe (phase not stated): refractive index 2.48 (at 589 nm).", "Measured on MgSe (rock salt, Fm-3m): refractive index 2.44 (at 589 nm)."], "structure": {"cell": {"a": 4.202, "c": 30.66}, "sites": [["Mg", "3a", 0, 0, 0], ["Mg", "3a", 0, 0, 0.2218], ["Mg", "3a", 0, 0, 0.4443], ["Se", "3a", 0, 0, 0.0838], ["Se", "3a", 0, 0, 0.3058], ["Se", "3a", 0, 0, 0.5281]], "relaxed_in": "r²SCAN+rVV10", "starting_structure": "a calculated one from the Alexandria database"}, "ground_state": {"method": "r²SCAN+rVV10", "program": "dft", "energy_above_hull_meV_per_atom": 20, "magnetic_order": "none"}, "notes_on_the_results": {"notes": ["The field's first k-mesh was too coarse, so HSE06's response is from a finer one.", "The remaining notes are on the crystal's structure and ground state.", "The crystal lies 20 meV per atom above another structure of this formula, a measured one (COD 9008673) in space group Fm-3m."]}, "run_times": {"this_property": ["HSE06 single point (6 atoms, 16 k-points): 7 s on 16 vCPUs (AMD EPYC).", "HSE06 DFPT permittivity and Born charges with their ground state (6 atoms, 16 k-points): 2.5 min on 16 vCPUs (AMD EPYC).", "r²SCAN DFPT permittivity and Born charges with their ground state (6 atoms, 16 k-points): 34 s on 4 vCPUs (AMD EPYC).", "r²SCAN DFPT permittivity and Born charges with their ground state (6 atoms, 100 k-points, further k-points of its own for the field's response): 33 s on 4 vCPUs (AMD EPYC).", "HSE06 DFPT permittivity and Born charges with their ground state (6 atoms, 100 k-points, further k-points of its own for the field's response): 47 s on 32 vCPUs (AMD EPYC).", "Together these used 71 vCPU-minutes."]}}